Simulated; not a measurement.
{"fragment": "CO2", "formula": "CO2", "face": "Rh(211)", "about": "Part of a network of reactions for the thermal atomic layer deposition of Rh on itself. The slab was cut from the crystal at rev-vdW-DF2's lattice (a = 3.811 Å), and is 8.4 Å thick, with its lowest 50% of atoms held. It has (111) terraces three atoms wide, between (100) steps. In rev-vdW-DF2's tests of this slab with Cl, CO and an adatom, a finer k-mesh than the energies' moved an energy of adsorption by up to 0.02 eV (1.3%), a wider cell (where the site was the same) by 0.006 eV (0.4%), and more held layers by 0.03 eV (1.7%), where the percentages are of those energies' mean size. The clean slab has no moment in rev-vdW-DF2, but r²SCAN+rVV10 has a magnetic state that is 2 meV an atom lower, which isn't used.", "method": "Plane-wave PAW DFT. rev-vdW-DF2 made the structures and vibrations, from starts that learned potentials proposed, and r²SCAN+rVV10, optB88-vdW and RPBE are single points on those structures. optB88-vdW is close kin to rev-vdW-DF2, so their agreement shows little, and RPBE has no dispersion, so it binds large fragments too weakly. A star marks what is adsorbed. Each fragment is alone in its cell on a clean face, where a film that grows is crowded and rough. Energies are electronic, with no zero-point energy unless they say so. The slab is Rh72, with its lowest 36 atoms held, in a cell of 1.07 nm² by 25 Å, with a dipole correction. Its k-mesh is 2×2 shifted for structures and 3×3 for energies, which are extrapolated from a Gaussian smearing of 0.2 eV. Each energy had a search for lower electronic states. rev-vdW-DF2's also tested for a magnet, and the other methods have spin only where it found one. Free molecules and solids were relaxed in rev-vdW-DF2 too, in cells and meshes of their own, and each method has one cutoff for them and the slab. Atoms count as bonded within 1.22 times the sum of their covalent radii plus 0.1 Å, and hollows of different stacking aren't told apart. Wavenumbers are with the slab held still, so by the reduced mass the stretch of a bond to one of its atoms is too low, by up to about half where that atom is much the lighter.", "search": "The learned potential PET-MAD relaxed 112 starts, which were made by docking it at random sites. It then tried 64 changes to the lowest. Another learned potential relaxed 144 more starts. DFT relaxed 4 of the proposed structures.", "known_errors": ["Against 9 binding energies of H, O and small molecules on Ru, Rh and Ir, derived from measurements, the mean absolute error was 0.33 eV (29% of the mean size) in rev-vdW-DF2, 0.49 (43%) in r²SCAN+rVV10, 0.33 (29%) in optB88-vdW and 0.29 (25%) in RPBE. In rev-vdW-DF2, all of them were too strong. RPBE's error is mostly that of NH₃ and two alkanes, which it binds too weakly or not at all. In rev-vdW-DF2, 7 differences between them of over 0.2 eV (0.61 on average) were 25% off, and 100% had the right sign. So rev-vdW-DF2 missed our pass mark (0.2 eV and 25%, with differences under 50% off and 85% right in sign). Trends between faces are barely tested. No measured case had a halogen, a precursor or a large ligand, or was on Mo or a compound.", "A random 75 early fragments were searched again, about three times as hard and from another seed. In rev-vdW-DF2 that found a state over 0.1 eV lower (3% of a mean formation energy) in 6 of them, by at most 0.8 eV. The larger ones among them had had about 50 to 65 starts on PET-MAD, where later ones have 112."], "adsorption_energy_eV": {"reaction": "CO2(g) → CO2*", "rev-vdW-DF2": -0.69, "r²SCAN+rVV10": -1.05, "optB88-vdW": -0.61, "RPBE": 0.37, "range": "1.42 eV, 209% of their mean size (0.44 eV without RPBE)", "signs": "differ, but only by RPBE's"}, "formation_energy_eV": {"reaction": "2 H2O(g) + CH4(g) → CO2* + 4 H2(g)", "rev-vdW-DF2": 1.29, "r²SCAN+rVV10": 1.28, "optB88-vdW": 1.26, "RPBE": 2.39, "range": "1.13 eV, 73% of their mean size (0.03 eV without RPBE)", "signs": "agree"}, "desorption": {"about": "Whole, by detailed balance with an ideal gas, assuming that every collision sticks with no barrier, on 15 sites a nm². It may react sooner. The adsorbate's atoms vibrate harmonically on a rigid slab, with imaginary modes and those under 50 cm⁻¹ raised to that, which understates the entropy of what is loosely bound.", "°C": [200, 300, 400], "rev-vdW-DF2_zero_point_change_on_adsorbing_eV": -0.02, "free_energy_of_adsorption_at_10_Pa_eV": {"rev-vdW-DF2": [0.49, 0.74, 0.98], "r²SCAN+rVV10": [0.13, 0.38, 0.63], "optB88-vdW": [0.56, 0.81, 1.06]}, "log10_rate_constant_per_s": {"rev-vdW-DF2": [9.3, 10.5, 11.4], "r²SCAN+rVV10": [5.5, 7.4, 8.7], "optB88-vdW": [10.1, 11.2, 11.9], "range": [4.6, 3.8, 3.2]}, "unbound_at_this_structure_or_too_weakly_bound_for_a_rate_in": ["RPBE"]}, "in_rev-vdW-DF2": {"bonded": "O to 1 Rh; C to 3 Rh; O to 2 Rh", "bonds_to_the_slab_Å": {"O1–Rh(s)": [2.1], "C2–Rh(s)": [2.17, 2.17, 2.5], "O3–Rh(s)": [2.12, 2.12]}, "own_bonds_Å": {"O1–C2": 1.28, "C2–O3": 1.35}, "bader_charge_e": -0.83, "bader_charges_e": {"O1": -1.01, "C2": 1.16, "O3": -0.97}, "work_function_eV": {"clean": 5.15, "with_it": 5.38}, "d_band_centre_of_the_bonded_atoms_when_clean_eV": -1.76, "largest_move_of_a_slab_atom_Å": 0.1, "wavenumbers_cm-1": "159 247 261 300 358 368 692 949 1301", "poses_and_their_eV_above_it_on_the_structures_mesh": [["O to 1 Rh (×2); C to 1 Rh", 0.0], ["O to 1 Rh; C to 3 Rh; O to 2 Rh", 0.0], ["O to 1 Rh; C to 1 Rh; O to 2 Rh", 0.02], ["C to 1 Rh; O to 1 Rh", 0.12]], "structure_Å": "O1 0.00 0.00 1.09; C2 -0.69 -0.85 0.43; O3 -1.42 -1.75 1.13; Rh(s) 0.72 0.88 -0.67; Rh(s) -1.75 -0.03 -1.28; Rh(s) 0.32 -1.72 -1.28; Rh(s) -3.25 -1.77 0.05; Rh(s) -1.08 -3.54 0.05"}, "run_times": ["a search for a fragment's poses with the learned potential PET-MAD (75 atoms): 389 s on 16 vCPUs (AMD EPYC).", "relaxations with a learned potential, and not DFT (75 atoms): 27 s on one shared H100.", "rev-vdW-DF2 relaxation of a slab, 5 runs (72 to 75 atoms): 34 to 123 s each on 16 vCPUs (AMD EPYC).", "rev-vdW-DF2 single point on a slab, with a search for lower electronic states, 4 runs (72 to 75 atoms): 25 to 634 s each on 16 vCPUs (AMD EPYC, Intel Xeon).", "r²SCAN+rVV10 single point on a slab, with a search for lower electronic states, 2 runs (72 to 75 atoms): 122 to 397 s each on 16 vCPUs (AMD EPYC, Intel Xeon).", "optB88-vdW single point on a slab, with a search for lower electronic states, 2 runs (72 to 75 atoms): 38 to 52 s each on 16 vCPUs (AMD EPYC).", "RPBE single point on a slab, with a search for lower electronic states, 2 runs (72 to 75 atoms): 29 to 43 s each on 16 vCPUs (AMD EPYC).", "rev-vdW-DF2 force constants of an adsorbate by finite differences in the DFT code (75 atoms): 1,148 s on 16 vCPUs (Intel Xeon)."]}